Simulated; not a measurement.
{"formula": "KLiBeH4", "space_group": "P2_1/m", "property": "spin–orbit splittings at the band edges", "method": {"name": "r²SCAN with spin–orbit coupling", "program": "dft", "known_error": "In our tests on 11 semiconductors with no atom heavier than tellurium, r²SCAN's split-off energies were typically 5% under the measured ones (in Carrier and Wei, arXiv:cond-mat/0403409), while its gaps are usually too narrow, and its spin splittings have had only one test against measurement (Sakano et al., arXiv:1205.3005)."}, "notes": ["The bands, and so the gap, were made self-consistent with spin–orbit coupling, with no atom moved.", "The crystal has an inversion, which with time reversal keeps every level twofold, so no band's spins are split.", "Coordinates of k are in the reciprocal axes of the conventional cell.", "The remaining notes are on the crystal's structure and ground state.", "The gap in r²SCAN is typically 20 to 30% too narrow, by our tests."], "structure": {"cell": {"a": 4.533, "b": 5.207, "c": 6.83, "beta": 103.61}, "sites": [["K", "2e", 0.241, 0.25, 0.1129], ["Li", "2e", 0.8235, 0.25, 0.5148], ["Be", "2e", 0.3551, 0.25, 0.6865], ["H", "2e", 0.4069, 0.25, 0.4914], ["H", "2e", 0.6291, 0.25, 0.8416], ["H", "4f", 0.1694, 0.0271, 0.7047]], "relaxed_in": "r²SCAN", "starting_structure": "a calculated one from the Alexandria database"}, "values": {"r²SCAN_gap_without_the_coupling_eV": 5.58, "r²SCAN_gap_with_the_coupling_eV": 5.58, "valence_top_at": "near k = (0.25, 0.17, 0)", "conduction_bottom_at": "near k = (0.17, 0.17, 0.02)", "valence_spin_splitting_meV": 0, "valence_spin_splitting_coefficient_α_eV_Å": 0, "conduction_spin_splitting_meV": 0, "conduction_spin_splitting_coefficient_α_eV_Å": 0}, "ground_state": {"method": "r²SCAN", "program": "dft", "energy_above_hull_meV_per_atom": 10, "magnetic_order": "none"}, "notes_on_the_results": {"notes": ["Without the coupling, neither edge is a threefold level that lies clear of the other bands, so no split-off energy is given."]}, "run_times": {"this_property": ["r²SCAN+SOC single point with band energies (14 atoms, 60 k-points, with a search for the band edges over many further k-points): 13 s on 16 vCPUs (Intel Xeon)."]}}